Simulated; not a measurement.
{"formula": "Sc6CoSn2", "space_group": "P-62m", "property": "magnetic ground state among collinear orders", "method": {"name": "r²SCAN", "program": "dft", "known_error": "On metals of V to Ni other than oxides and halides in our tests, it told rightly whether a magnet has a net moment or is an antiferromagnet in 82 of 96, made strong magnets' net moments 14% too large on average, and gave moments to 13 of 22 that have no magnetic order. Its competing phases and elements may have used any of our builds. Put on one zero, their energies agreed within 0.13 meV per atom in nine of ten, but about one magnetic run in fifty ended in another state."}, "notes": ["The moments are spins alone, and a site's is that within a sphere whose radius is about 0.4 of its atom's shortest bond.", "A label such as Sc1 counts that element's sites, in the structure's order.", "The values with spin–orbit coupling rest on a further run, with no atom moved and the spins started along c. All the others leave it out.", "The polarisation is averaged over about 0.1 eV.", "Moments that are too large can reverse the polarisation's sign, as they do in iron.", "r²SCAN puts the magnetic metals Cr, Fe and Co too low in energy beside many of their compounds, so one that has been made can seem unstable, most of all where that element is among its competing phases.", "In our tests r²SCAN made most magnetic metals' net moments too large, a few by over half. A weak moment can be several times too large, and even a large one may not be real."], "caution": "Some of these results are doubtful; see the notes after them.", "values": {"magnetic_order": "ferromagnetic", "kind_of_order_is_decided_in_this_method": true, "net_moment_μB_per_formula_unit": 2.9, "magnetisation_T": 0.17, "site_moments_μB": {"Sc1": 0.31, "Sc2": 0.1, "Co": 0.61, "Sn": -0.05}, "spin_polarisation_at_fermi_level_percent": 43, "with_spin_orbit": {"sizes_of_spin_moments_μB": {"Sc": {"from": 0.1, "to": 0.3}, "Co": 0.56}, "net_spin_moment_μB_per_formula_unit": 2.81}, "without_it_on_the_same_k_points": {"sizes_of_spin_moments_μB": {"Sc": {"from": 0.1, "to": 0.3}, "Co": 0.57}, "net_spin_moment_μB_per_formula_unit": 2.81}, "list_of_orders": [{"order": "parallel spins", "energy_meV_per_magnetic_atom": 0}, {"order": "spins opposed in none of the Sc1–Sc1 pairs at 3.57 Å, none of the Co–Co pairs at 3.57 Å and all of the Co–Sc1 pairs at 6.97 Å (0.3 μB on only 1/3 of the Sc)", "energy_meV_per_magnetic_atom": 20}, {"order": "spins opposed in half of the Sc1–Sc1 pairs at 3.57 Å, half of the Co–Co pairs at 3.57 Å and none of the Co–Sc1 pairs at 6.97 Å (0.2 μB on Sc)", "energy_meV_per_magnetic_atom": 22}]}, "structure": {"cell": {"a": 7.951, "c": 3.608}, "sites": [["Sc", "3f", 0.3901, 0, 0], ["Sc", "3g", 0.764, 0, 0.5], ["Co", "1a", 0, 0, 0], ["Sn", "2d", "1/3", "2/3", 0.5]], "relaxed_in": "r²SCAN", "starting_structure": "a calculated one from the Alexandria database"}, "ground_state": {"method": "r²SCAN", "program": "dft", "energy_above_hull_meV_per_atom": 27}, "notes_on_the_results": {"notes": ["By their coarse meshes of k-points, the list's energies can be several meV off.", "This is the lowest state found from 11 collinear starts. The list's distances and energies, per magnetic atom, are from rougher runs with fewer k-points, on the structure relaxed from parallel spins. With the two compared states relaxed and with the full k-points, the best other state lies 14.0 meV per magnetic atom higher. The list leaves out further states, from +39 up. The atoms that count as magnetic here are half of the Sc and all of the Co.", "The best other state, which lay at +20 meV per magnetic atom in the rougher runs, has relaxed into a structure that differs from the ground state's by a strain of up to 1.1% and shifts of up to 0.13 Å. A start with parallel spins that is relaxed from there reaches no clearly lower form."]}}